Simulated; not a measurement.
{"formula": "Li2PtIn", "space_group": "F-43m", "property": "electron–phonon coupling and superconductivity", "method": {"name": "Harmonic phonons and their coupling to the electrons by linear response in PBEsol, with spin–orbit coupling, and then the isotropic Eliashberg equations, with an assumed μ* of 0.13, the conventional value (arXiv:cond-mat/9604124), which we take at the phonons' root mean square energy", "program": "dft", "known_error": "In our tests on 11 heavy superconductors it gave 0.4 to 3.4 times the measured transition temperatures, and typically 0.8 times."}, "notes": ["The mesh of phonons stands for a supercell 13 Å wide. The electrons' smearing of 0.4 eV, with which the phonons were calculated, can hide a weak charge-density wave. For the sums over the Fermi surface, the phonons and their coupling were interpolated onto a much denser mesh.", "A transition temperature of zero means that none was found down to 0.1 K.", "Our own script gets the gap at 0 K, which is Δ and not 2Δ, from the isotropic transition by Mitrović's fit, the coherence length from that gap, and the penetration depth from λ and the plasma energy, as means over directions for a crystal without defects.", "It's in PBEsol since we don't run r²SCAN's linear response with spin–orbit coupling."], "caution": "Some of these results are doubtful; see the notes after them.", "values": {"electron_phonon_coupling_lambda": 0.39, "lambda_by_the_element_that_moves": {"Li": 0.08, "Pt": 0.18, "In": 0.13}, "three_lowest_branches_share_of_lambda_percent": 62, "most_strongly_coupled_share_of_the_zone_that_gives_half_of_lambda_percent": 44, "superconducting_temperature_K": 0.13, "superconducting_temperature_at_other_mu_star_K": {"0.10": 0.33, "0.16": 0}, "superconducting_temperature_anisotropic_K": 0.15, "superconducting_temperature_by_mcmillans_formula_K": 0.18, "superconducting_temperature_by_allen_and_dynes_formula_K": 0.18, "superconducting_gap_meV": 0.021, "london_penetration_depth_nm": 34, "coherence_length_nm": 6500, "sommerfeld_coefficient_with_phonon_enhancement_mJ_per_K2_per_mol_of_formula_units": 4.7, "states_of_both_spins_at_fermi_level_per_eV_per_atom": 0.36, "plasma_energy_eV": 6.9, "root_mean_square_fermi_speed_1e6_m_per_s": 0.88, "coupling_weighted_logarithmic_mean_phonon_energy_meV": 10, "coupling_weighted_root_mean_square_phonon_energy_meV": 20, "lambda_times_mean_square_phonon_energy_meV2": 160, "phonon_energy_below_which_half_of_lambda_lies_meV": 7.3, "highest_phonon_energy_meV": 49}, "structure": {"cell": {"a": 6.327}, "sites": [["Li", "4a", 0, 0, 0], ["Li", "4c", 0.25, 0.25, 0.25], ["Pt", "4b", 0.5, 0.5, 0.5], ["In", "4d", 0.75, 0.75, 0.75]], "relaxed_in": "r²SCAN", "starting_structure": "a calculated one from the Materials Project"}, "ground_state": {"method": "r²SCAN", "program": "dft", "energy_above_hull_meV_per_atom": 0, "magnetic_order": "none"}, "notes_on_the_results": {"notes": ["The values aren't for the structure given, but for the one to which it relaxes again in PBEsol without spin–orbit coupling, where its volume is 1.6% smaller.", "The anisotropic transition temperature is from equations that let the gap vary over the Fermi surface, and follow the density of states away from the Fermi level. At a quarter of that temperature, the middle 90% of the states at the Fermi level have gaps of 0.019 to 0.026 meV, a spread of 34% of their mean. With a transition under 1 K, that spread is unsure, and isn't among the values.", "With an eighth of the points on the mesh for the Fermi surface, λ comes out within 1%, and the transition within 0.1 K. The full mesh's density of states is within 3% of the converged one. The phonons' own mesh wasn't refined. The phonons were calculated directly at none of the wavevectors that would double the primitive cell, so an instability there could be missed."]}, "run_times": {"this_property": ["PBEsol single point (4 atoms, 5×5×5 k-mesh): 4 s on 4 vCPUs (AMD EPYC).", "PBEsol relaxation, 2 runs (4 atoms): 6 s (9×9×9 k-mesh, 5 steps) and 10 s (15×15×15 k-mesh, 4 steps) on 4 vCPUs (AMD EPYC).", "PBEsol+SOC DFPT electron–phonon coupling with its ground state, Boltzmann resistivity and Eliashberg equations (4 atoms, 9×9×9 k-mesh, 3×3×3 q-mesh, 22×22×22 fine k- and q-mesh): 8.5 min on 60 vCPUs (Intel Xeon).", "Together these used 8.6 vCPU-hours."]}}